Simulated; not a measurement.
{"formula": "SrMnGaP", "space_group": "P4/nmm", "property": "relaxed structure and formation energy", "method": {"name": "r²SCAN+rVV10", "program": "dft"}, "notes": ["A learned potential took the relaxation's first steps, and DFT finished it. No distortion of lower symmetry was looked for, except any that an order of spins or orbitals brings, so the crystal may be unstable against one.", "The hull is built from a list of measured and predicted phases of these elements, in the same method. Most of those were relaxed by a learned potential and then loosely by DFT, which in a few left the potential's cell as it was.", "In our tests the cohesive energies of 22 transition metals missed by 0.4 eV per atom on average, and a compound carries its elements' errors in proportion.", "The states at the Fermi level are averaged over about 0.1 eV.", "Our list of phases has no other structure of this formula, so none was compared.", "r²SCAN+rVV10 can give a metal moments that are too large, or that the real one lacks, and can choose the wrong order."], "values": {"formation_energy_eV_per_atom": -0.729, "energy_above_hull_meV_per_atom": 124, "cohesive_energy_eV_per_atom": 3.72, "band_gap_eV": 0.0, "states_at_fermi_level_per_eV_per_atom": 0.43, "unenhanced_sommerfeld_coefficient_mJ_per_K2_per_mol_of_atoms": 1.02, "density_g_per_cm3": 4.58, "volume_Å3_per_atom": 22.03, "magnetic_order": "antiferromagnetic", "kind_of_order_is_decided_in_this_method": true, "net_moment_μB_per_formula_unit": 0.0, "dimensions_of_bonding": 3, "is_polar": false, "nearest_neighbours_Å": {"Mn–P": 2.42, "Ga–Ga": 2.76, "Sr–P": 3.16}, "neighbours": {"Sr": "4 P at 3.16 Å and 4 Ga at 3.43 Å", "Mn": "4 P at 2.42 Å and 4 Mn at 2.76 Å [MnP₄ tetrahedron]", "Ga": "4 Ga at 2.76 Å and 4 Sr at 3.43 Å", "P": "4 Mn at 2.42 Å and 4 Sr at 3.16 Å [PMn₄Sr₄ square antiprism]"}, "shortest_distances_of_other_pairs_Å": {"Sr–Mn": 3.56, "Sr–Sr": 3.9}, "lowest_mixture_of_other_formulas": [{"formula": "SrMn2P2", "space_group": "I4/mmm", "share_of_atoms": 0.625, "formation_energy_eV_per_atom": -1.002, "structure_is_by_analogy": true}, {"formula": "SrGa2", "space_group": "P6/mmm", "share_of_atoms": 0.375, "formation_energy_eV_per_atom": -0.605, "structure_is_from": "the Materials Project"}], "energy_above_that_mixture_meV_per_atom": 124}, "structure": {"origin_choice": 2, "cell": {"a": 3.901, "c": 11.581}, "sites": [["Sr", "2c", 0.25, 0.25, 0.2569], ["Mn", "2a", 0.75, 0.25, 0], ["Ga", "2b", 0.75, 0.25, 0.5], ["P", "2c", 0.25, 0.25, 0.8762]], "relaxed_in": "r²SCAN+rVV10", "before_relaxation": {"source": "a calculated one from the Alexandria database", "space_group": "P4/nmm", "origin_choice": 2, "cell": {"a": 3.776, "c": 11.646}, "sites": [["Sr", "2c", 0.25, 0.25, 0.2473], ["Mn", "2a", 0.75, 0.25, 0], ["Ga", "2b", 0.75, 0.25, 0.5], ["P", "2c", 0.25, 0.25, 0.8868]]}}, "notes_on_the_results": {"notes": ["Through its 4 P, Sr shares edges with 4 Sr and 4 Mn, and corners with 4 Sr (Sr–P–Sr 122°) and 8 Mn. Through its 4 P, Mn shares edges with 4 Sr and 4 Mn, and corners with 8 Sr and 4 Mn (Mn–P–Mn 107°). That count leaves out Ga.", "The formation energy is relative to fcc Sr (ferromagnetic in r²SCAN+rVV10, unlike the real metal; the moments lower that metal by about 8 meV per Sr atom), antiferromagnetic δ-Mn (lower in r²SCAN+rVV10 than its usual form), α-Ga and black P (measured enthalpies usually start from red P or else from white P, which lies higher)."], "on_the_method": {"known_error": "On compounds with a large volume per atom in our tests, it missed measured formation enthalpies by 0.06 eV per atom and volumes by 1.7% on average. Its competing phases and elements may have used any of our builds. Put on one zero, their energies agreed within 0.13 meV per atom in nine of ten, but about one magnetic run in fifty ended in another state."}}, "run_times": {"relaxation_and_ground_state": ["The learned potential PET-OMat, first guess at the structure, which DFT may not use (8 atoms): 9 s on 4 vCPUs (AMD EPYC).", "r²SCAN+rVV10 single point, 18 runs (8 atoms): from 7 s (196 k-points, light settings) to 30 s (243 k-points, spin-polarised, light settings) on 4 vCPUs (Intel Xeon), summing to 5.1 min.", "r²SCAN+rVV10 single point, 20 runs (spin-polarised): from 5 s (16 atoms, 100 k-points, light settings) to 48 s (32 atoms, 64 k-points, light settings) on 16 vCPUs, summing to 5.1 min.", "r²SCAN+rVV10 relaxation, 9 runs (spin-polarised): from 8 s (16 atoms, 100 k-points, 4 steps) to 2.2 min (32 atoms, 80 k-points, 6 steps) on 16 vCPUs, summing to 5.0 min.", "r²SCAN+rVV10 single point with band energies (8 atoms, 486 k-points, bands at 126 k-points, spin-polarised): 27 s on 16 vCPUs (Intel Xeon).", "Together these used 3.2 vCPU-hours."]}}